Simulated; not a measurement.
{"formula": "BaCaTe2", "space_group": "R-3m", "property": "Seebeck coefficient against doping and temperature", "of": {"carriers": "electrons"}, "method": {"name": "Boltzmann equation at a constant relaxation time, on r²SCAN's bands with spin–orbit coupling and without rVV10", "program": "The DFT code and BoltzTraP2 26.3.1", "known_error": "In our only tests with gaps over 1 eV in r²SCAN, on three oxides and TiCoSb, whose gaps reach 2.2 eV, it fell short of all 14 measured coefficients, typically by a third."}, "notes": ["BoltzTraP2 interpolated the bands from 196 k-points that symmetry leaves distinct, and misses further points near the edges by about 1 meV.", "Each mass is that of one parabolic band with as many electrons and the same conductivity or Seebeck coefficient.", "The values without an axis are for grains of all orientations side by side.", "While one sign of carrier conducts, the coefficient depends on how the relaxation time changes with energy, and not on its length. The second set of values has scattering in proportion to the density of states, which in doped crystals missed measurements by more, nearly always falling short, and sometimes had the wrong sign.", "The highest power factor is sought among the dopings of 10¹⁷ to 10²¹ per cm³ that give the coefficient the carriers' own sign, and leave the Fermi level within 0.5 eV of the gap.", "Doping only moves the Fermi level in the static crystal's bands, which is crude at 10²¹ per cm³. Phonon drag and polarons are left out, and whether the crystal can be so doped or so heated isn't calculated.", "The remaining notes are on the crystal's structure and ground state.", "The gap in r²SCAN+rVV10 is typically 20 to 30% too narrow, by our tests.", "With spin–orbit coupling a gap in r²SCAN+rVV10 is usually too narrow, so it needn't be nearer the real one than the gap without."], "structure": {"cell": {"a": 4.718, "c": 23.214}, "sites": [["Ba", "3a", 0, 0, 0], ["Ca", "3b", 0, 0, 0.5], ["Te", "6c", 0, 0, 0.2415]], "relaxed_in": "r²SCAN+rVV10", "starting_structure": "a calculated one from the Alexandria database"}, "values": {"net_doping_per_cm3": [1e+18, 1e+19, 1e+20, 1e+21], "seebeck_coefficient_microvolt_per_K": {"300 K": [-488, -293, -120, -30], "600 K": [-579, -382, -193, -60], "900 K": [-633, -435, -242, -87]}, "seebeck_coefficient_with_scattering_by_density_of_states_microvolt_per_K": {"300 K": [-439, -246, -86, -16], "600 K": [-530, -334, -150, -35], "900 K": [-582, -385, -195, -54]}, "seebeck_coefficient_by_axis_microvolt_per_K": {"a": {"300 K": [-489, -293, -120, -31], "600 K": [-579, -382, -194, -60], "900 K": [-633, -435, -243, -88]}, "c": {"300 K": [-488, -293, -119, -30], "600 K": [-578, -381, -192, -59], "900 K": [-632, -434, -241, -86]}}, "conductivity_over_relaxation_time_1e18_per_ohm_m_s": {"300 K": [0.074, 0.74, 7.2, 64], "600 K": [0.072, 0.71, 7.0, 64], "900 K": [0.069, 0.69, 6.9, 63]}, "conductivity_over_relaxation_time_by_axis_1e18_per_ohm_m_s": {"a": {"300 K": [0.073, 0.73, 7.2, 64], "600 K": [0.071, 0.71, 7.0, 64], "900 K": [0.069, 0.69, 6.8, 63]}, "c": {"300 K": [0.076, 0.76, 7.4, 64], "600 K": [0.073, 0.73, 7.2, 64], "900 K": [0.07, 0.7, 6.9, 63]}}, "undoped_seebeck_coefficient_microvolt_per_K": {"900 K": -267}, "undoped_seebeck_coefficient_with_scattering_by_density_of_states_microvolt_per_K": {"900 K": -98}, "undoped_seebeck_coefficient_by_axis_microvolt_per_K": {"a": {"900 K": -272}, "c": {"900 K": -258}}, "undoped_conductivity_over_relaxation_time_1e18_per_ohm_m_s": {"900 K": 0.00046}, "undoped_conductivity_over_relaxation_time_by_axis_1e18_per_ohm_m_s": {"a": {"900 K": 0.00046}, "c": {"900 K": 0.00047}}, "undoped_carriers_of_each_sign_per_cm3": {"900 K": 4100000000000000.0}, "fermi_level_above_the_conduction_band_bottom_eV": {"300 K": [-0.08, -0.02, 0.07, 0.35], "600 K": [-0.22, -0.1, 0.04, 0.34], "900 K": [-0.38, -0.2, 0.0, 0.33]}, "conductivity_mass_in_electron_masses": {"300 K": [0.38, 0.38, 0.39, 0.44], "600 K": [0.39, 0.39, 0.4, 0.44], "900 K": [0.41, 0.41, 0.41, 0.45]}, "seebeck_mass_in_electron_masses": {"300 K": [0.96, 0.96, 0.97, 1.0], "600 K": [0.97, 0.97, 0.98, 1.0], "900 K": [0.98, 0.98, 0.98, 1.0]}, "highest_power_factor_over_relaxation_time_1e10_W_per_m_K2_s": {"300 K": 10, "600 K": 29, "900 K": 52}, "doping_at_that_power_factor_per_cm3": {"300 K": 8e+19, "600 K": 2e+20, "900 K": 4e+20}, "seebeck_coefficient_at_that_power_factor_microvolt_per_K": {"300 K": -134, "600 K": -134, "900 K": -135}, "gap_of_these_bands_eV": 1.57}, "ground_state": {"method": "r²SCAN+rVV10", "program": "dft", "energy_above_hull_meV_per_atom": 25, "magnetic_order": "none"}, "notes_on_the_results": {"notes": ["The bands have a gap of 1.57 eV, against a gap of 1.81 eV without spin–orbit coupling.", "Within 0.3 eV of their bottom, the conduction bands have minima at the zone-boundary point k = (0, 0.5, 1) (3 valleys). Here k is in the reciprocal axes of the conventional cell. Valleys with a barrier of under 15 meV between them count as one.", "The undoped values hang on the gap, and the coefficient above all on the assumption that electrons and holes have the same relaxation time. At 900 K they hold only for a perfect crystal, since a real one's defects can outnumber so few carriers. At 300 and 600 K the gap is too wide for the sums to give them."]}, "run_times": {"this_property": ["r²SCAN single point, 2 runs (4 atoms): 5 s (64 k-points) and 7 s (256 k-points) on 4 vCPUs (AMD EPYC).", "r²SCAN single point with band energies, 2 runs (4 atoms, 64 k-points): 5 s (bands at 9 k-points) and 10 s (bands at 48 k-points) on 4 vCPUs (AMD EPYC).", "r²SCAN+SOC single point with band energies (4 atoms, 64 k-points, bands at 35 k-points): 20 s on 4 vCPUs (Intel Xeon).", "r²SCAN+SOC single point with band energies, 2 runs (4 atoms, 64 k-points): 8 s (bands at 99 k-points) and 9 s (bands at 102 k-points) on 16 vCPUs (AMD EPYC).", "BoltzTraP2, band interpolation and Boltzmann transport (4 atoms, 5 bands, 196 irreducible k-points): 5 s on 4 vCPUs (AMD EPYC).", "BoltzTraP2, band interpolation and search for valleys (4 atoms, 5 bands, 196 irreducible k-points): 3 s on 4 vCPUs (AMD EPYC).", "Together these used 8.2 vCPU-minutes."]}}